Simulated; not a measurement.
{"formula": "AgSbO3", "space_group": "Fd-3m", "property": "quasiparticle band gap", "method": {"name": "G₀W₀ from r²SCAN with the DFT code's correction for the incomplete basis, without phonons or spin–orbit coupling, but for the values that name the coupling", "program": "The DFT code, with the basis correction from", "known_error": "In our tests on 29 compounds of Ag, G₀W₀ from r²SCAN with the basis correction and the self-energy's diagonal alone missed 16 measured band gaps by 0.2 eV on average (by 7% in the median) and by 0.4 at worst, and was too wide in 4 and too narrow in 12. It lay from 0.27 eV below to 0.70 eV above the 13 measured optical gaps, which excitons can lower, and differed from them by 9% in the median. Spin–orbit coupling was included in those tests."}, "notes": ["For the gap with spin–orbit coupling, each band edge is moved as the coupling moves it in r²SCAN.", "Excitons absorb light below this gap: by some tens of meV in a covalent semiconductor, by up to several tenths of an eV in an oxide, and by 1 to 4 eV where molecular ions or separate groups, such as NO₂⁻ or VO₄³⁻, hold them.", "Coordinates of k are in the reciprocal axes of the conventional cell."], "caution": "Some of these results are doubtful; see the notes after them.", "values": {"band_gap_eV": 2.71, "gap_type": "indirect, but nearly direct", "valence_top_at": "L", "conduction_bottom_at": "Γ", "least_direct_gap_eV": 2.74, "least_direct_gap_at": "Γ", "numerical_error_eV": 0.25, "quasiparticle_weight_at_valence_top": 0.76, "quasiparticle_weight_at_conduction_bottom": 0.83, "gap_between_the_same_states_in_r²SCAN_eV": 0.95, "gap_between_the_same_states_with_bare_exchange_eV": 10.4, "band_gap_with_spin_orbit_eV": 2.61, "gap_type_with_spin_orbit": "direct", "valence_top_with_spin_orbit_at": "Γ", "least_direct_gap_with_spin_orbit_eV": 2.61}, "measured": ["Measured: band gap 2.3 eV (powder, spectroscopic ellipsometry).", "Measured: optical gap 2.3 eV (at room temperature, by spectroscopic ellipsometry, on a polished pressed pellet)."], "structure": {"origin_choice": 2, "cell": {"a": 10.285}, "sites": [["Ag", "16c", 0, 0, 0], ["Sb", "16d", 0.5, 0.5, 0.5], ["O", "48f", 0.4257, 0.125, 0.125]], "relaxed_in": "r²SCAN", "starting_structure": "a measured one from the Crystallography Open Database"}, "ground_state": {"method": "r²SCAN", "program": "dft", "energy_above_hull_meV_per_atom": 0, "band_gap_eV": 0.95, "band_gap_with_spin_orbit_eV": 0.82, "magnetic_order": "none"}, "notes_on_the_results": {"notes": ["Other k-points, in another valley or along a flat band, lie so near an edge in energy that whether the gap is direct is too close to tell. Taken at face value, the valence band is 0.01 eV lower at a point near k = (0.25, 0.25, 0.25) than at L.", "In r²SCAN the valence-band top is at Γ, where G₀W₀'s band is too near its own top to tell which is higher.", "On 64 k-points, with the screening and the empty bands cut off at 100 eV, G₀W₀'s gap is an unconverged 2.17 eV between the final edge states. Extrapolating the mesh, from 16 and 64 points, changes that by −0.01 eV. The DFT code's own correction for the incomplete basis, taken from two further runs on that finer mesh, one without it and one with it and with the program's own choice of bands and screening cutoff, changes it by +0.54 eV. The numerical error is about ±0.25 eV, mostly from the basis. The basis's share of that error isn't measured for this crystal, but is taken as 40% of the correction, and at least 0.25 eV.", "G₀W₀ more than doubles r²SCAN's gap, so it depends more than usual on that start. In our tests on 14 such crystals (with an extrapolated basis), a start from HSE06 gave 0.1 to 1.3 eV more, with a median of 0.45.", "The compact d levels of Ag converge very slowly with the basis in GW, so where they form a band edge, the gap rests on the DFT code's correction for that basis, and may be off by a few tenths of an eV.", "As is usual, this G₀W₀ takes only the self-energy's diagonal, and linearises the quasiparticle equation. The weights Z are from the runs without the basis correction.", "The DFT code gives the quasiparticle levels and their correction for the basis, and our own scripts extrapolate them in k-points and interpolate them onto a denser mesh of k-points."]}, "run_times": {"this_property": ["G₀W₀@r²SCAN quasiparticle energies with their ground state (20 atoms, 16 k-points, 722 bands, 100 eV screening cutoff): 15 s on 4 vCPUs (AMD EPYC).", "G₀W₀@r²SCAN quasiparticle energies with their ground state (20 atoms, 4×4×4 k-mesh, 722 bands, 100 eV screening cutoff): 21 s on 16 vCPUs (AMD EPYC).", "r²SCAN single point with band energies (20 atoms, 5×5×5 k-mesh, bands at 3 k-points): 5 s on 4 vCPUs (AMD EPYC 9R45).", "G₀W₀@r²SCAN quasiparticle energies without the basis correction, with their ground state (20 atoms, 4×4×4 k-mesh, 722 bands, 100 eV screening cutoff): 2.1 min on 4 vCPUs (Intel Xeon).", "G₀W₀@r²SCAN quasiparticle energies with the basis correction, with their ground state (20 atoms, 4×4×4 k-mesh, 475 bands, 100 eV screening cutoff): 2.0 min on 4 vCPUs (Intel Xeon).", "r²SCAN+SOC single point with band energies (20 atoms, 4×4×4 k-mesh, with a search for the band edges over many further k-points): 9 s on 16 vCPUs (AMD EPYC).", "Together these used 26 vCPU-minutes."]}}